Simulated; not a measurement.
{"series": "Loss of CF3 from M(CF3)(NMe2)3 as a radical, in the gas", "what_changes": "the central atom, M", "about": "These values are gathered from the members' own records, and the series may have further members that aren't given here. A pair of members is compared in the methods that have both. The methods disagree on it if two put it in opposite orders, each by more than any stated margin, and it's otherwise too close to tell if one is within that margin. Signs are counted likewise. A percentage is null where the mean size is within the margin. Agreement between methods doesn't show that they're right.", "quantities": [{"quantity": "the reaction's enthalpy at 298 K, in kJ/mol", "methods_and_checks": [{"for": ["Ti(CF3)(NMe2)3", "Zr(CF3)(NMe2)3", "Hf(CF3)(NMe2)3"], "about": "Single points, in Gaussian bases, on PBE0-D3(BJ) structures, with shared vibrational and spin–orbit terms. CCSD(T) is in a triple-zeta basis, with MP2's correction to quadruple zeta. A member may never have been made. The check that follows covers only the members that are marked as within it. On 30 measured transition metals' bond enthalpies (nearly all to F, Cl or methyl, and none of them to Zr or Hf), ωB97M-V is off by a mean of 18 kJ/mol (4.8%), and passes the marks that were set beforehand."}, {"for": ["Si(CF3)(NMe2)3"], "about": "Single points, in Gaussian bases, on PBE0-D3(BJ) structures, with shared vibrational and spin–orbit terms. CCSD(T) is in a triple-zeta basis, with MP2's correction to quadruple zeta. A member may never have been made. The check that follows covers only the members that are marked as within it. On 36 measured main-group bond enthalpies (nearly all to H, halogens or alkyls, and none of them to Ga or In), ωB97M-V is off by a mean of 10 kJ/mol (3.1%), and passes the marks that were set beforehand."}], "members": [{"member": "Ti(CF3)(NMe2)3", "note": "It's within the check.", "ωB97M-V": 301.4, "PBE0-D3(BJ)": 284.6, "r²SCAN-D4": 299.8, "ωB97M(2)": 317.5, "CCSD(T)": 320.0}, {"member": "Zr(CF3)(NMe2)3", "ωB97M-V": 348.7, "PBE0-D3(BJ)": 317.8, "r²SCAN-D4": 314.6, "ωB97M(2)": 342.7, "CCSD(T)": 339.9}, {"member": "Hf(CF3)(NMe2)3", "ωB97M-V": 370.7, "PBE0-D3(BJ)": 337.5, "r²SCAN-D4": 333.6, "ωB97M(2)": 365.8, "CCSD(T)": 360.7}, {"member": "Si(CF3)(NMe2)3", "note": "It's within the check.", "ωB97M-V": 404.6, "PBE0-D3(BJ)": 362.8, "r²SCAN-D4": 353.6, "ωB97M(2)": 396.0, "CCSD(T)": 392.0}], "agreement": {"margin": 4.0, "all methods": {"on_each_member's_sign": {"agree": 4, "disagree": 0}, "on_each_pair's_order": {"agree": 6, "disagree": 0}}, "PBE0-D3(BJ) against ωB97M-V": {"on_each_member's_sign": {"agree": 4, "disagree": 0}, "on_each_pair's_order": {"agree": 6, "disagree": 0}, "mean_difference": -30.7, "mean_absolute_difference_as_percent_of_the_mean_size": 8.6, "mean_absolute_difference_in_changes_between_members_as_percent_of_their_mean_size": 23.3}, "r²SCAN-D4 against ωB97M-V": {"on_each_member's_sign": {"agree": 4, "disagree": 0}, "on_each_pair's_order": {"agree": 6, "disagree": 0}, "mean_difference": -30.9, "mean_absolute_difference_as_percent_of_the_mean_size": 8.7, "mean_absolute_difference_in_changes_between_members_as_percent_of_their_mean_size": 45.6}, "ωB97M(2) against ωB97M-V": {"on_each_member's_sign": {"agree": 4, "disagree": 0}, "on_each_pair's_order": {"agree": 6, "disagree": 0}, "mean_difference": -0.85, "mean_absolute_difference_as_percent_of_the_mean_size": 2.5, "mean_absolute_difference_in_changes_between_members_as_percent_of_their_mean_size": 22.7}, "CCSD(T) against ωB97M-V": {"on_each_member's_sign": {"agree": 4, "disagree": 0}, "on_each_pair's_order": {"agree": 6, "disagree": 0}, "mean_difference": -3.2, "mean_absolute_difference_as_percent_of_the_mean_size": 3.5, "mean_absolute_difference_in_changes_between_members_as_percent_of_their_mean_size": 28.6}}}, {"quantity": "the length of the bond that breaks, in Å", "methods_and_checks": ["Relaxed in PBE0-D3(BJ), in the DFT code. On 33 measured gas-phase bond lengths, PBE0-D3(BJ) is off by a mean of 0.009 Å (0.5%), and passes the marks that were set beforehand."], "members": [{"member": "Ti(CF3)(NMe2)3", "PBE0-D3(BJ)": 2.19}, {"member": "Zr(CF3)(NMe2)3", "PBE0-D3(BJ)": 2.346}, {"member": "Hf(CF3)(NMe2)3", "PBE0-D3(BJ)": 2.32}, {"member": "Si(CF3)(NMe2)3", "PBE0-D3(BJ)": 1.959}]}]}